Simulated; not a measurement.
{"formula": "CuInSnS4", "space_group": "Imma", "property": "elastic stiffness", "method": {"name": "r²SCAN, from the stresses under strains of about 1% with the atoms relaxed, at 0 K", "program": "dft", "known_error": "In our tests of r²SCAN on semiconductors and insulators without moments, the bulk modulus was typically 6% from the measured one (167 crystals), and the shear modulus 4%, mostly too high (57)."}, "notes": ["The constants are the independent ones, in Voigt's notation, with x along a and y in the plane of a and b.", "The first three moduli are a polycrystal's, as Hill's means of Reuss's and Voigt's bounds, and they give the sound speeds and the Debye temperature. The hydrostatic bulk modulus is a single crystal's, in the limit of zero pressure. The minimum conductivity is Cahill's estimate of what vibrations alone would carry in the same solid fully disordered, at high temperature, and isn't the crystal's.", "An elastically stable crystal can still have unstable vibrations.", "The values leave out spin–orbit coupling.", "The remaining notes are on the crystal's structure and ground state.", "r²SCAN puts Cu's and Ag's filled d levels too high, so such a compound's gap is typically 0.6 to 1.1 eV too narrow, and can close."], "values": {"bulk_modulus_GPa": 78.5, "shear_modulus_GPa": 35.5, "young_modulus_GPa": 92.5, "poisson_ratio": 0.3, "elastically_stable": true, "elastic_constants_GPa": {"C11": 140, "C12": 37.2, "C13": 64.5, "C22": 129, "C23": 63.3, "C33": 108, "C44": 47.3, "C55": 50.9, "C66": 22.1}, "density_g_per_cm3": 4.85, "hydrostatic_bulk_modulus_GPa": 78.5, "bulk_modulus_bounds_GPa": [78.5, 78.5], "shear_modulus_bounds_GPa": [32.8, 38.2], "universal_anisotropy_index": 0.81, "bulk_over_shear_modulus": 2.21, "young_moduli_along_x_y_z_GPa": [102, 91.4, 60.2], "linear_compressibilities_along_x_y_z_per_TPa": [3.99, 4.55, 4.21], "longitudinal_sound_speed_km_per_s": 5.09, "transverse_sound_speed_km_per_s": 2.71, "mean_sound_speed_km_per_s": 3.02, "debye_temperature_K": 327, "minimum_lattice_thermal_conductivity_W_per_m_K": 0.77}, "measured": ["Measured on CuInSnS4 (cubic, Fd-3m): density 4.86 g/cm³ (direct density measurement).", "Measured on CuInSnS4 (cubic, Fd-3m): density 4.906 g/cm³ (calculated from X-ray cell)."], "structure": {"cell": {"a": 7.462, "b": 7.426, "c": 10.51}, "sites": [["Cu", "4e", 0, 0.25, 0.6164], ["In", "4a", 0, 0, 0], ["Sn", "4c", 0.25, 0.25, 0.25], ["S", "8h", 0, 0.0054, 0.2512], ["S", "8i", 0.2446, 0.25, 0.0065]], "relaxed_in": "r²SCAN", "starting_structure": "a calculated one from the Materials Project"}, "ground_state": {"method": "r²SCAN", "program": "dft", "energy_above_hull_meV_per_atom": 0, "magnetic_order": "none"}, "run_times": {"this_property": ["r²SCAN relaxation in a fixed cell for the elastic constants, 7 runs (14 atoms, 192 k-points): from 12 s (3 steps) to 37 s (4 steps) on 16 vCPUs (AMD EPYC), summing to 3.1 min."]}}